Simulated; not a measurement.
{"material": "amorphous Dy₀.₉Al₀.₁O₀.₉₁N₀.₃₉ on GaN", "family": "amorphous insulators on GaN and silicon carbide", "design": {"channel": "GaN", "host": "Dy", "guest": "Al", "share": 0.1, "nitrogen": 0.3}, "what": "band alignment of amorphous Dy₀.₉Al₀.₁O₀.₉₁N₀.₃₉ on GaN(0001)", "method": "The line-up is the mean of 10 stacks in r²SCAN, and the insulator's edges are the median of 6 vibrating cells in dielectric-dependent PBE0. All were quenched with the learned potential PET-MAD. The channel's edges are HSE06's, with spin–orbit coupling. The code is our DFT code, but for the channel's lattice and spin–orbit shift and the permittivity, which are VASP's. The interfaces are abrupt, with no interlayer. A stack has a gap if r²SCAN gives it over 0.3 eV at its one k-point. The others are averaged in, and the barriers are unsound if they are the majority. The optical permittivity is from r²SCAN in VASP.", "check_against_measurements": {"summary": "Barriers for holes were compared with 18 photoemission values from three groups, mostly of simple oxides on GaN. A change of insulator within one group's values was 0.63 eV off, against 1.03 eV for predicting no change, but among the metal oxides alone it was hardly better than predicting no change. Barriers for electrons failed the same check (1.6 eV off, no better than no change), and oxynitrides, the interface's own dipole and the other properties are unchecked.", "properties": {"barrier for holes": {"bar": "missed, with an error in a change of 0.63 eV, where 0.5 was allowed and predicting no change gives 1.03", "least_change_taken_as_resolved": "0.65 eV"}}, "failed": {"barrier for electrons": "an error in a change of 1.63 eV, against a bar of 0.50 and 1.60 for predicting no change"}}, "known_limit": "Against 12 measured cases on GaN and SiC, ten of this method's conduction edges were within about 0.8 eV, as often high as low. MgO's was about 3 eV too low, and that of an oxide of Al and Ti 1.5 eV too high. So a change in the barrier for electrons between insulators was no better than predicting none. Where our DFT code holds a lanthanide's 4f shell in the core, it uses pslibrary's PAW files with an added f projector. That projector was set by agreement with VASP, so a repeat in VASP isn't wholly independent.", "caveats": ["The learned potential treated Dy as Y. DFT has Dy with its 4f shell in the core, so the edges leave out any 4f levels.", "By our own rule, a cell is partly crystallised if its cations' strongest Bragg peak is over half a perfect crystal's. Glassy ones have 0.15 to 0.4 of it, and some lie between.", "The hybrid's gaps of these glasses can miss those of real films by about 2 eV either way. Silica's is 9.9 eV against a measured 8.9 (Afanas'ev and Stesmans, 2000), and MgO's barriers on GaN are 2.3 eV for holes and 0.1 for electrons, against a measured 1.2 and 2.8 (Supardan and colleagues, 2019)."], "percent_of_stacks_with_a_gap": 90.0, "channel_gap_ev": 3.154, "values": {"electron_barrier_ev": 0.804, "hole_barrier_ev": -0.464, "insulator_gap_ev": 3.494, "density_g_cm3": 7.952, "optical_permittivity": 4.582}, "standard_errors_of_sampling": {"electron_barrier_ev": 0.139, "hole_barrier_ev": 0.101, "insulator_gap_ev": 0.086, "density_g_cm3": 0.031, "optical_permittivity": 0.026}, "partly_crystallised_but_counted_with_the_rest": {"stacks": "1 of 10", "cells_of_the_glass": "0 of 6"}, "definitions": "The barrier for holes is the channel's valence edge less the insulator's, and that for electrons is the insulator's conduction edge less the channel's. By our own rule, the glass's valence edge passes over one filled level for every 20 anions, which in oxides usually puts it 0.2 to 0.7 eV under the highest, and with nitrogen can put it further. Its conduction edge passes over up to as many empty levels that are spread over fewer than ten atoms.", "run_times": ["r²SCAN and HSE06 on the channel's crystal in our DFT code (4 atoms): 11 s on 16 vCPUs (Intel Xeon).", "melt, quench and vibrations of the glass with PET-MAD, 6 runs (99 atoms): 1,153 to 1,555 s each on 4 vCPUs (AMD EPYC).", "r²SCAN relaxation of the glass in our DFT code, 6 runs (99 atoms): 160 to 822 s each on 16 vCPUs (Intel Xeon).", "levels of the glass in our DFT code, once with HSE06 and twice with dielectric-dependent PBE0, 6 runs (99 atoms): 350 to 639 s each on 16 vCPUs (Intel Xeon).", "melt and quench of the insulator on the channel with PET-MAD, 10 runs (284 atoms): 993 to 1,616 s each on 16 vCPUs (AMD EPYC, Intel Xeon).", "r²SCAN relaxation of the stack in our DFT code, 10 runs (374 atoms): 540 to 2,486 s each on 16 vCPUs (Intel Xeon)."]}